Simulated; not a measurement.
{"formula": "ZnGaAlO4", "space_group": "Imma", "property": "point defect", "of": {"defect": "Si on Ga's site"}, "method": {"name": "DD-RSH-CAM supercell at one k-point, with the atoms held where r²SCAN left them after a search in PBEsol, and corrected for its size", "program": "VASP 6.6.1, with our DFT code for the band gap and the permittivities, and pydefect 0.10.1 for the correction", "known_error": "Seventeen donors' levels were 0.19 eV from measured ones on average, but the six deeper than 0.1 eV were 0.4 off and the worst 1.7."}, "notes": ["Charges from +1 to −1 were calculated, in a supercell of 84 atoms whose images lie 10.0 Å apart. There, at one mean-value k-point, away from Γ, VASP relaxed eleven defect structures with PBEsol, and then, with r²SCAN, the best at each charge that the defect held. A relaxation stops, often at its first step in the second functional, once it is predicted to gain under 4 meV more in the first or 8 meV in the second, and that gain is counted. One that runs out of steps may have up to 50 meV left. The size correction (after Kumagai and Oba) uses a static permittivity of 9.4 to 9.7 by axis.", "Only the nearest neighbours are listed, so longer bonds may be left out.", "The remaining notes are on the crystal's structure and ground state.", "The gap in r²SCAN is typically 20 to 30% too narrow, by our tests."], "caution": "Some of these results are doubtful; see the notes after them.", "values": {"host_band_gap_eV": 6.78, "stable_charges": [1, 0], "transition_levels": [{"charges": "+1/0", "above_valence_band_eV": 6.73, "below_conduction_band_eV": 0.05, "kind": "shallow donor"}]}, "structure": {"cell": {"a": 5.76, "b": 5.835, "c": 8.22}, "sites": [["Zn", "4e", 0, 0.25, 0.6266], ["Ga", "4a", 0, 0, 0], ["Al", "4c", 0.25, 0.25, 0.25], ["O", "8h", 0, 0.0309, 0.2414], ["O", "8i", 0.2298, 0.25, 0.0176]], "relaxed_in": "r²SCAN", "starting_structure": "a calculated one from the Alexandria database"}, "ground_state": {"method": "r²SCAN", "program": "our DFT code", "energy_above_hull_meV_per_atom": 8, "magnetic_order": "none"}, "notes_on_the_results": {"notes": ["VASP then ran DD-RSH-CAM on three of the defect's structures and on the perfect cell, with the atoms held. Those are the states that were stable in r²SCAN or might become so, and the hybrid hasn't tested any other charge. The valence-band top is the perfect cell's highest level, moved by r²SCAN's step from its k-point to the true top, and the gap of 6.8 eV is DD-RSH-CAM's by our DFT code. DD-RSH-CAM's share of exact exchange falls from 100% at short range to 28% at long range, which is the inverse of the crystal's electronic permittivity, and is half way between at 0.3 Å.", "As the Fermi level rises through the gap, the defect's charge goes from +1 to 0. (+1/0) is shallow: no deeper state of its electron was found, and a hydrogen-like model with a calculated band mass of 0.32 free-electron masses binds it by roughly 0.047 eV. No negative state was found to be stable in the gap.", "Counting from the valence-band top, the study from r²SCAN's energies, in HSE06's gap of 5.1 eV, has (+1/0) shallow, about 0.047 eV from the conduction-band bottom by a hydrogen-like model.", "At a charge of +1, it has 6 O at 1.82 Å, where Ga had 6 O at 1.98 Å.", "In DD-RSH-CAM some of the charge is in a band at a charge of 0, so that state is left out.", "At a charge of −1 the extra electrons spread widely from each of the search's usual starting structures that settled in PBEsol, whose conduction band lies too low. So four distorted starting structures were relaxed again at a k-point where that band lies 0.92 eV higher. The lowest structure that kept those electrons localised was relaxed in r²SCAN at the usual k-point, and kept them there too.", "These further numbers aren't settled. A state at a charge of 0 isn't counted, since some of the charge is in a band. If it is counted, then by DD-RSH-CAM's own states, at +1, 0 and −1, (+1/0) lies 0.21 eV inside the conduction band. The energy of so spread an electron depends on the cell. At its one k-point, the perfect crystal's lowest empty level lies 1.03 eV above the conduction-band bottom, and the electron gains up to 0.54 eV by exchange with itself.", "A shallow level's depth isn't the hybrid's own, since the model takes its mass and permittivity from the study in r²SCAN. In our tests on nine oxides of Zn, Cd or main-group metals, DD-RSH-CAM's gap was always wider than the measured one, by 0.7 eV on average. So this gap may be too wide, and levels may lie nearer one edge or both than is given."]}, "run_times": {"this_property": ["Our DFT code, r²SCAN DFPT permittivity and Born charges with their ground state (14 atoms, 4×4×4 k-mesh, further k-points of its own for the field's response): 10 s on 16 vCPUs (AMD EPYC).", "Our DFT code, RPA@r²SCAN dielectric matrix at one q-point with its ground state (14 atoms, 4 k-points, 1,240 empty bands, 150 eV screening cutoff): 10 s on 16 vCPUs (AMD EPYC).", "Our DFT code, DD-RSH-CAM single point (14 atoms, 48 k-points): 13 s on 16 vCPUs (AMD EPYC 9R45).", "Our DFT code, DD-RSH-CAM's screened stand-in single point with band energies (14 atoms, 48 k-points, bands at 2 k-points): 32 s on 16 vCPUs (Intel Xeon).", "Our DFT code, r²SCAN single point (14 atoms, 4×4×4 k-mesh): 5 s on 4 vCPUs (Intel Xeon 6975P-C).", "Our DFT code, HSE06 single point with band energies (14 atoms, 48 k-points, bands at 2 k-points): 25 s on 16 vCPUs (Intel Xeon).", "Our DFT code, r²SCAN single point with band energies (14 atoms, 5×5×5 k-mesh, bands at 4 k-points): 9 s on 4 vCPUs (Intel Xeon 6975P-C).", "Our DFT code, r²SCAN DFPT Γ-point phonons, permittivity and Born charges with their ground state (14 atoms, 4×4×4 k-mesh, further k-points of its own for the field's response): 63 s on 4 vCPUs (Intel Xeon 6975P-C).", "pydefect, finite-size charge corrections, 14 runs: 2 to 3 s each on 4 vCPUs (AMD EPYC), summing to 32 s.", "Its runs, timed or not, include those on the perfect crystal, and the semilocal search for the defect's structures."]}}